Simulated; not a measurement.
{"material": "amorphous Zn₄₁In₃₈Sn₂₁ oxide", "nominal_atomic_percent": {"In": 15.83, "O": 58.33, "Sn": 8.75, "Zn": 17.08}, "how_its_cells_were_made": "The learned potential PET-MAD-S 1.6 cooled 6 melts of about 101 atoms (starting temperature 3400 to 3800 K) at 75 to 83 K/ps, with its pressure corrected to DFT's, to 45% of their starting temperature, and then to 300 K in a few ps. VASP, in r²SCAN+rVV10 without spin, then relaxed each glass's atoms and volume at 0 K. Springs kept the hot anions from pairing. So fast a quench leaves more disorder than a real glass has, and the composition may really crystallise or unmix.", "cell": "Number 4 of 6. One cell's values scatter about the glass's.", "atoms_in_the_cell": {"In": 16, "O": 59, "Sn": 9, "Zn": 17}, "structure": {"method": "A learned potential's quench, last relaxed in r²SCAN+rVV10 by our DFT code.", "cubic_cell_side_angstrom": 10.892, "positions_angstrom": {"In": [[4.64, 5.2, 9.1], [4.75, 2.66, 0.49], [3.01, 7.76, 7.63], [5.95, 8.77, 8.59], [3.3, 10.14, 10.72], [8.27, 0.17, 2.56], [3.7, 10.84, 5.75], [0.65, 0.34, 2.58], [6.18, 7.65, 1.09], [10.07, 3.05, 9.48], [7.95, 1.83, 6.06], [0.63, 1.69, 6.32], [8.29, 6.19, 9.74], [2.97, 6.33, 0.98], [10.0, 4.38, 6.61], [7.51, 4.24, 1.24]], "O": [[9.23, 1.19, 9.92], [0.94, 2.36, 10.47], [3.44, 3.73, 10.08], [1.83, 8.61, 3.79], [9.3, 4.48, 10.82], [0.02, 7.79, 5.65], [9.77, 1.46, 2.15], [6.48, 3.4, 10.57], [6.43, 1.2, 1.78], [10.22, 10.05, 3.79], [10.12, 7.27, 10.59], [3.9, 4.2, 4.67], [8.34, 10.82, 6.8], [7.86, 9.14, 1.84], [2.47, 5.77, 2.94], [6.61, 10.63, 9.36], [7.25, 0.35, 4.41], [0.72, 5.13, 5.42], [7.32, 8.07, 10.07], [2.2, 5.74, 8.11], [6.15, 2.0, 7.45], [2.99, 6.59, 5.48], [4.43, 0.96, 10.32], [7.48, 8.09, 7.14], [3.48, 3.23, 1.95], [7.8, 6.31, 1.03], [4.9, 6.99, 7.92], [6.81, 5.25, 8.55], [8.05, 8.31, 4.56], [2.39, 9.35, 6.46], [8.55, 5.58, 5.73], [4.18, 4.11, 7.33], [2.42, 8.34, 0.94], [2.1, 2.89, 5.62], [8.73, 3.06, 7.78], [5.99, 6.19, 5.09], [1.65, 0.47, 4.63], [1.2, 5.4, 0.22], [4.36, 1.65, 4.63], [4.59, 9.94, 4.01], [5.99, 4.93, 2.74], [3.93, 9.34, 8.91], [10.48, 6.82, 2.88], [1.43, 10.54, 9.95], [3.04, 1.05, 7.66], [9.87, 2.57, 5.3], [9.92, 5.72, 8.3], [0.16, 10.71, 6.96], [0.65, 3.22, 7.85], [5.45, 10.02, 6.7], [2.59, 10.89, 1.88], [8.76, 4.27, 2.92], [1.36, 8.04, 9.01], [6.83, 3.24, 5.08], [4.98, 9.46, 1.04], [4.58, 7.42, 2.6], [1.09, 2.67, 2.78], [4.76, 6.31, 0.0], [10.4, 9.91, 0.91]], "Sn": [[3.44, 9.16, 2.61], [0.64, 6.24, 9.32], [7.14, 9.62, 5.71], [4.39, 5.94, 3.91], [7.36, 4.93, 4.25], [2.54, 4.72, 6.35], [0.68, 9.64, 5.29], [2.85, 2.69, 3.77], [1.13, 6.72, 4.21]], "Zn": [[4.99, 0.74, 8.39], [10.85, 0.63, 10.74], [8.88, 8.85, 0.19], [10.08, 5.9, 1.25], [9.05, 7.43, 6.02], [5.13, 3.02, 6.03], [0.77, 8.79, 10.8], [10.11, 2.95, 3.37], [8.3, 0.28, 8.63], [6.98, 3.28, 8.64], [1.77, 10.4, 8.12], [9.32, 8.37, 3.09], [1.76, 3.45, 0.91], [6.13, 0.03, 0.28], [5.53, 0.68, 3.4], [2.39, 2.51, 8.94], [6.5, 6.32, 6.92]]}}, "density": {"method": "The volume that VASP's r²SCAN+rVV10 gave after the learned potential's quench.", "known_error": "It was 4% from the measured density (root mean square) in 45 oxide glasses and dense films.", "g_per_cm3": 6.38}, "thermal_conductivity": {"method": "Calculated by the harmonic theory of Allen and Feldman, in r²SCAN+rVV10 without spin, by our plane-wave PAW DFT code. That relaxed the cell's atoms again at its volume, to 0.003 eV/Å, and found its force constants by perturbation theory, at 500 eV and Γ. They were interpolated to 4×4×4 wavevectors, with the long-ranged forces of the Born charges. A mode's diffusivity sums its couplings to the others by the heat flux, and we gave that sum's delta function a Gaussian's standard deviation of 0.98 meV, which is four spacings of the lower half of the modes. The modes have Bose–Einstein statistics, and the structure is frozen at every temperature. Anharmonicity, the long free paths of sound waves, any electrons' heat and a film's interfaces are left out.", "known_error": "It usually reads low, and it failed its check on films. For about 55 bulk oxide glasses at room temperature, it gave a median 0.8 of the measured value, and 0.65 to 1.1 for eight in ten. About a quarter of those were measured as diffusivities, which we multiplied by our own heat capacities. For 19 oxide and nitride films the median was 0.8 too, but that range was 0.5 to 1.6, and it predicted the changes between one laboratory's films no better than assuming none. In–Zn and In–Ga–Zn oxides read 0.45 to 0.75, and no oxide of Hf or Zr could be checked. Other temperatures are nearly unchecked, and the cold values can be much lower still, as Si₃N₄'s was at 100 K.", "at_300_k_w_per_m_k": 0.798, "along_x_y_and_z_at_300_k_w_per_m_k": [0.817, 0.763, 0.812], "by_temperature_w_per_m_k": {"100 K": 0.461, "150 K": 0.598, "200 K": 0.692, "250 K": 0.755, "300 K": 0.798, "400 K": 0.849, "500 K": 0.876, "600 K": 0.892}}, "dielectric_response": {"method": "Perturbation theory in r²SCAN+rVV10 by our DFT code, on a shifted 2×2×2 mesh, with the ions' part from the harmonic modes at Γ. One soft mode can dominate that part in a cell.", "known_error": "These weren't themselves checked against measurements. In 356 oxide cells both constants were a median 2% above those of a method in VASP, whose static constant erred by about 25% against measured oxides. That one was 1.6 to 1.8 times too high for five of nine films with much La or Zr, and only 0.4 to 0.6 of the four highest measured constants, those of Nb₂O₅, SrTa₂O₆, LaLuO₃ and a bismuth borate.", "electronic_dielectric_constant": 4.4, "static_dielectric_constant": 15.4, "mean_born_charges_e": {"In": 3.25, "O": -2.1, "Sn": 3.93, "Zn": 2.16}}, "run_times": ["r²SCAN+rVV10 relaxation, perturbation theory with a field and Allen–Feldman sums in our DFT code (101 atoms): 662 s on 16 vCPUs (AMD EPYC)."]}